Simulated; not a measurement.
{"formula": "CaZrFe4Si4", "space_group": "P4/mmm", "property": "Bader charges", "method": {"name": "r²SCAN, with Bader's analysis of the density", "program": "our DFT code", "known_error": "In our tests on over 100 crystals, our DFT code's and VASP's mean charges of an element differed by 0.01 e in the median, and by about 0.3 e at most, in perchlorates, where our DFT code's match a calculation with all the electrons."}, "notes": ["Sites are numbered by element in the order of the structure's list, and are given only where an element's atoms differ by 0.05 e or more.", "A Bader charge is not an oxidation state: in a salt it's usually smaller, and in an alloy it also counts how the atoms share the space.", "Our own script averages the atoms' charges, and gives any maximum of the density on a bond between two like atoms of a non-metal or metalloid to those atoms.", "Electrons between the atoms, as in an electride, count as an atom's unless the density has a maximum there.", "The remaining notes are on the crystal's structure and ground state.", "r²SCAN puts the magnetic metals Cr, Fe and Co too low in energy beside many of their compounds, so one that has been made can seem unstable, most of all where that element is among its competing phases.", "r²SCAN can give a metal moments that are too large, or that the real one lacks, and can choose the wrong order."], "values": {"mean_charges_e": {"Ca": 1.32, "Zr": 1.64, "Fe": 0.04, "Si": -0.78}, "charges_of_unlike_sites_e": {"Si1": -0.85, "Si2": -0.72}, "mean_basin_volumes_Å3": {"Ca": 12.1, "Zr": 14.3, "Fe": 13.0, "Si": 17.9}}, "structure": {"cell": {"a": 3.777, "c": 10.511}, "sites": [["Ca", "1a", 0, 0, 0], ["Zr", "1d", 0.5, 0.5, 0.5], ["Fe", "4i", 0, 0.5, 0.2553], ["Si", "2g", 0, 0, 0.3902], ["Si", "2h", 0.5, 0.5, 0.1169]], "relaxed_in": "r²SCAN", "starting_structure": "a calculated one, made by putting other elements into a structure from the Materials Project or the Crystallography Open Database and relaxing it with the learned potential PET-OMat"}, "ground_state": {"method": "r²SCAN", "program": "our DFT code", "energy_above_hull_meV_per_atom": 32, "magnetic_order": "ferromagnetic"}, "run_times": {"this_property": ["Our DFT code, r²SCAN single point with Bader charges (10 atoms, 588 k-points, spin-polarised): 66 s on 4 vCPUs (AMD EPYC)."]}}